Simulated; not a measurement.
{"formula": "KSnF3", "space_group": "P-1", "property": "Mössbauer parameters", "of": {"nucleus": "119Sn"}, "method": {"name": "r²SCAN", "program": "dft", "known_error": "In our tests its isomer shifts missed 27 measured ones by 0.12 mm/s on average, and its splittings were typically a quarter off, and too large for tin(II)."}, "notes": ["The parameters are for atoms at rest. Velocities are for the γ ray of 23.87 keV. The splitting has the sign of eQVzz, for the excited level's tabulated quadrupole moment Q of −132 mb (Stone, IAEA, INDC(NDS)-0833, 2021). A site's number counts its element's sites in the structure's order.", "The isomer shift is against CaSnO₃ or SnO₂, from the density at the nucleus by a straight line that is fitted to the measured shifts of 27 sites. How well it ranks similar crystals hasn't been tested.", "Spin–orbit coupling is left out, which can move the gradients at and beside Sn. In our tests it moved some heavy elements' by next to nothing, and Bi's in Bi₂Se₃ by over half.", "The remaining notes are on the crystal's structure and ground state.", "The gap of a halide in r²SCAN is typically 25 to 35% too narrow, by our tests."], "structure": {"cell": {"a": 7.997, "b": 9.964, "c": 10.246, "alpha": 80.92, "beta": 72.6, "gamma": 73.89}, "sites": [["K", "2i", 0.0451, 0.3815, 0.3612], ["K", "2i", 0.2391, 0.5193, 0.9889], ["K", "2i", 0.244, 0.0102, 0.4895], ["K", "2i", 0.4468, 0.6506, 0.6086], ["Sn", "2i", 0.0378, 0.1215, 0.1449], ["Sn", "2i", 0.2326, 0.248, 0.7454], ["Sn", "2i", 0.2909, 0.7142, 0.257], ["Sn", "2i", 0.4736, 0.8557, 0.8701], ["F", "2i", 0.0508, 0.6343, 0.2341], ["F", "2i", 0.0623, 0.324, 0.0792], ["F", "2i", 0.0877, 0.8633, 0.3602], ["F", "2i", 0.1119, 0.8131, 0.6665], ["F", "2i", 0.2297, 0.778, 0.8951], ["F", "2i", 0.2413, 0.2743, 0.5429], ["F", "2i", 0.2444, 0.1389, 0.2463], ["F", "2i", 0.2632, 0.5767, 0.4273], ["F", "2i", 0.2671, 0.4455, 0.7401], ["F", "2i", 0.42, 0.3545, 0.1663], ["F", "2i", 0.4541, 0.7856, 0.3582], ["F", "2i", 0.4463, 0.9056, 0.6745]], "relaxed_in": "r²SCAN", "starting_structure": "a measured one from the Crystallography Open Database"}, "values": {"sites": {"Sn1": {"isomer_shift_mm_per_s": 3.04, "quadrupole_splitting_mm_per_s": 2.18, "Vzz_1e21_V_per_m2": -26.2, "asymmetry": 0.14, "Vzz_axis": "at 40° to its shortest bond (to F)"}, "Sn2": {"isomer_shift_mm_per_s": 3.04, "quadrupole_splitting_mm_per_s": 2.16, "Vzz_1e21_V_per_m2": -25.7, "asymmetry": 0.25, "Vzz_axis": "at 44° to its shortest bond (to F)"}, "Sn3": {"isomer_shift_mm_per_s": 2.95, "quadrupole_splitting_mm_per_s": 2.25, "Vzz_1e21_V_per_m2": -26.9, "asymmetry": 0.25, "Vzz_axis": "at 43° to its shortest bond (to F)"}, "Sn4": {"isomer_shift_mm_per_s": 3.03, "quadrupole_splitting_mm_per_s": 2.0, "Vzz_1e21_V_per_m2": -24.0, "asymmetry": 0.1, "Vzz_axis": "at 42° to its shortest bond (to F)"}}, "mean_isomer_shift_mm_per_s": 3.01}, "ground_state": {"method": "r²SCAN", "program": "dft", "energy_above_hull_meV_per_atom": 0, "magnetic_order": "none"}, "notes_on_the_results": {"notes": ["By Löwdin's projections, Sn1's valence shell holds 1.67 s and 1.25 p electrons, of which the p orbital along the axis of Vzz holds 0.61 electrons, and the two across it 0.32 each on average; Sn2's valence shell holds 1.66 s and 1.23 p electrons, of which the p orbital along the axis of Vzz holds 0.60 electrons, and the two across it 0.32 each on average; Sn3's valence shell holds 1.65 s and 1.26 p electrons, of which the p orbital along the axis of Vzz holds 0.61 electrons, and the two across it 0.32 each on average. These counts move charge from anions to cations, so they compare only between sites with like neighbours, and to about 0.03 electron. In our tests such counts followed large changes of a gradient, but not always those of about 10%. In a few test crystals an s electron was worth about +3.6 mm/s of shift, and a p electron −0.4."]}, "run_times": {"this_property": ["r²SCAN single point with electric field gradients (40 atoms, 60 k-points): 32 s on 16 vCPUs (AMD EPYC).", "r²SCAN single point (40 atoms, 60 k-points): 46 s on 16 vCPUs (AMD EPYC).", "Together these used 21 vCPU-minutes."]}}